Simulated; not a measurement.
{"formula": "Ag2MgGeS4", "space_group": "I-4", "property": "phonon spectrum", "method": {"name": "harmonic phonons by finite displacements in r²SCAN", "program": "The DFT code for the forces and phonopy 4.13 for the interpolation, with our own scripts for the force constants and sums", "known_error": "In our tests of r²SCAN on insulators without moments, the highest optical frequency at Γ, without any longitudinal shift, was typically 1.3% from the measured one (91 crystals) and the entropy at 298 K 1.2% (62), with nine in ten within about 6 and 4%, but one soft polar mode was 30% too low."}, "notes": ["The force constants are from frozen waves at 4 distinct wavevectors, on a superlattice that is at least 11 Å across.", "The LO–TO splitting is from Born charges and ε∞ found by perturbation theory with r²SCAN.", "The optical frequencies at Γ are without the shift of the longitudinal modes.", "The sums over the modes are given whether or not the crystal survives to each temperature, and leave out anharmonicity and thermal expansion.", "An instability between the calculated wavevectors could be missed, as could a weak one to a uniform strain.", "The Debye temperature is that of a Debye spectrum with the same mean frequency, and can lie far from the usual one, which rests on the sound waves.", "The dispersion's lines are in the reciprocal axes of the conventional cell, and run from Γ up to the wave that doubles the primitive cell. A point with * is interpolated, which is least sure for the lowest branches, and can make a real mode imaginary. At ζ = 0 the longitudinal modes have their shift for that direction.", "Wavevectors q are in the reciprocal axes of the conventional cell.", "The remaining notes are on the crystal's structure and ground state.", "r²SCAN puts Cu's and Ag's filled d levels too high, so such a compound's gap is typically 0.6 to 1.1 eV too narrow, and can close."], "values": {"has_imaginary_modes": false, "highest_frequency_cm-1": 411, "optical_frequencies_at_gamma_cm-1": [31, 31, 55, 72, 100, 100, 169, 169, 213, 219, 220, 220, 241, 257, 335, 335, 341, 358, 374, 375, 375], "highest_longitudinal_frequency_at_gamma_cm-1": 411, "frequencies_at_zone_boundary_cm-1": {"q = (0, 0, 1)": [32, 32, 48, 48, 49, 49, 101, 101, 132, 166, 167, 167, 215, 215, 222, 236, 283, 317, 346, 346, 374, 374, 386, 399], "q = (1/2, 0, 1/2)": [33, 35, 44, 53, 60, 68, 93, 107, 125, 146, 159, 190, 212, 224, 233, 237, 261, 320, 338, 351, 372, 376, 385, 392], "q = (1/2, 1/2, 0)": [35, 37, 42, 47, 50, 50, 94, 105, 133, 145, 172, 189, 208, 212, 229, 239, 286, 310, 341, 346, 377, 378, 380, 384]}, "dispersion_cm-1": {"(ζ, 0, 0)": {"ζ = 0": [0, 0, 0, 31, 31, 55, 72, 100, 103, 169, 171, 213, 219, 220, 224, 241, 257, 335, 341, 350, 358, 374, 375, 405], "ζ = 1/4*": [25, 31, 33, 41, 54, 60, 79, 101, 103, 156, 168, 203, 213, 226, 231, 238, 257, 328, 340, 350, 366, 374, 378, 401], "ζ = 1/2*": [34, 39, 43, 51, 62, 69, 92, 107, 121, 143, 163, 190, 211, 226, 232, 236, 261, 318, 339, 353, 373, 376, 383, 392], "ζ = 3/4*": [35, 40, 47, 48, 54, 57, 96, 106, 134, 156, 161, 177, 210, 219, 232, 234, 275, 314, 344, 352, 374, 380, 381, 393], "ζ = 1": [32, 32, 48, 48, 49, 49, 101, 101, 132, 166, 167, 167, 215, 215, 222, 236, 283, 317, 346, 346, 374, 374, 386, 399]}, "(ζ, ζ, 0)": {"ζ = 0": [0, 0, 0, 31, 31, 55, 72, 100, 103, 169, 171, 213, 219, 220, 224, 241, 257, 335, 341, 350, 358, 374, 375, 405], "ζ = 1/8*": [20, 22, 33, 36, 44, 57, 76, 101, 102, 163, 169, 205, 214, 224, 230, 239, 257, 332, 339, 350, 362, 374, 376, 403], "ζ = 1/4*": [31, 34, 39, 41, 60, 68, 87, 103, 106, 152, 169, 196, 207, 227, 234, 236, 263, 325, 338, 349, 368, 376, 377, 398], "ζ = 3/8*": [36, 37, 41, 43, 55, 61, 94, 104, 124, 147, 170, 191, 202, 223, 229, 239, 276, 316, 340, 347, 373, 377, 379, 390], "ζ = 1/2": [35, 37, 42, 47, 50, 50, 94, 105, 133, 145, 172, 189, 208, 212, 229, 239, 286, 310, 341, 346, 377, 378, 380, 384]}, "(0, 0, ζ)": {"ζ = 0": [0, 0, 0, 31, 31, 55, 73, 100, 100, 169, 169, 213, 220, 220, 234, 241, 257, 335, 335, 343, 358, 375, 375, 411], "ζ = 1/4*": [13, 13, 32, 33, 33, 55, 75, 100, 100, 169, 169, 208, 219, 219, 231, 240, 262, 337, 337, 337, 365, 375, 375, 410], "ζ = 1/2*": [24, 24, 39, 39, 46, 55, 91, 100, 100, 168, 168, 195, 218, 218, 226, 239, 271, 327, 341, 341, 374, 375, 375, 406], "ζ = 3/4*": [30, 30, 46, 46, 48, 51, 101, 101, 117, 167, 167, 178, 216, 216, 223, 237, 280, 320, 345, 345, 374, 374, 382, 401], "ζ = 1": [32, 32, 48, 48, 49, 49, 101, 101, 132, 166, 167, 167, 215, 215, 222, 236, 283, 317, 346, 346, 374, 374, 386, 399]}}, "density_of_states": {"bin_width_cm-1": 25, "percent_of_modes": [0, 16, 9, 4, 6, 5, 6, 4, 8, 9, 3, 1, 4, 7, 6, 12, 1]}, "mean_frequency_cm-1": 200, "mean_frequency_by_element_cm-1": {"Ag": 66, "Mg": 254, "Ge": 206, "S": 251}, "debye_temperature_of_the_mean_frequency_K": 383, "widest_gap_cm-1": 22, "branch_groups": [{"branches": 16, "range_cm-1": [0, 241], "kinetic_energy_percent": {"S": 42, "Ag": 37, "Ge": 13}}, {"branches": 1, "range_cm-1": [257, 286], "kinetic_energy_percent": {"S": 93}}, {"branches": 7, "range_cm-1": [308, 411], "kinetic_energy_percent": {"S": 63, "Mg": 23, "Ge": 14}}], "zero_point_energy_meV_per_atom": 37.2, "vibrational_free_energy_meV_per_atom": {"50 K": 36, "100 K": 31, "200 K": 10, "298 K": -20, "600 K": -155, "1000 K": -393}, "vibrational_entropy_J_per_K_mol_atoms": {"50 K": 6.1, "100 K": 13.5, "200 K": 25.4, "298 K": 34.0, "600 K": 50.5, "1000 K": 63.1}, "isochoric_heat_capacity_J_per_K_mol_atoms": {"50 K": 7.9, "100 K": 13.8, "200 K": 20.3, "298 K": 22.6, "600 K": 24.3, "1000 K": 24.7}, "isochoric_specific_heat_at_298_K_J_per_g_K": 0.409, "mean_on_site_force_constant_N_per_m": {"Ag": 44, "Mg": 109, "Ge": 249, "S": 139}, "rms_displacement_along_one_axis_at_298_K_Å": {"Ag": 0.18, "Mg": 0.127, "Ge": 0.103, "S": 0.124}, "rms_displacement_along_one_axis_at_0_K_Å": {"Ag": 0.056, "Mg": 0.061, "Ge": 0.042, "S": 0.055}, "rms_displacement_by_axis_at_298_K_Å": {"Ag": {"c": 0.183, "perpendicular to c": 0.178}, "Mg": {"c": 0.125, "perpendicular to c": 0.128}, "Ge": {"c": 0.104, "perpendicular to c": 0.103}, "S": {"c": 0.131, "perpendicular to c": 0.12}}}, "structure": {"cell": {"a": 5.754, "c": 10.812}, "sites": [["Ag", "2a", 0, 0, 0], ["Ag", "2c", 0, 0.5, 0.25], ["Mg", "2b", 0, 0, 0.5], ["Ge", "2d", 0, 0.5, 0.75], ["S", "8g", 0.217, 0.2689, 0.6314]], "relaxed_in": "r²SCAN", "starting_structure": "a calculated one, made by putting other elements into a structure from the Materials Project or the Crystallography Open Database and relaxing it with the learned potential PET-OMat"}, "ground_state": {"method": "r²SCAN", "program": "dft", "energy_above_hull_meV_per_atom": 3, "magnetic_order": "none"}, "notes_on_the_results": {"notes": ["The zone's boundary is listed only where a wave doubles the cell. The softest mode there has 84% of its kinetic energy on Ag and 14% on S, and moves the atoms mostly perpendicular to c. Ag moves furthest."]}, "run_times": {"this_property": ["r²SCAN single point, 15 runs (8 atoms, 128 k-points): 15 to 25 s each on 4 vCPUs (AMD EPYC), summing to 5.5 min.", "r²SCAN single point, 44 runs (16 atoms, 64 k-points): 10 to 29 s each on 16 vCPUs, summing to 11 min.", "r²SCAN DFPT permittivity and Born charges with their ground state (8 atoms, 75 k-points, further k-points of its own for the field's response): 20 s on 16 vCPUs (AMD EPYC).", "phonopy, phonon spectrum and thermal properties from given force constants (8 atoms): 1 s on 4 vCPUs (AMD EPYC).", "phonopy, phonon density of states from given force constants (8 atoms): 1 s on 4 vCPUs (AMD EPYC).", "phonopy, phonon dispersion from given force constants (8 atoms): 2 s on 4 vCPUs (AMD EPYC).", "Together these used 3.4 vCPU-hours."]}}